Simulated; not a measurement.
{"subject": "A step of wet etching: the Ge–O bond of GeF₃–OSi(OH)₃, attacked in water by H₃PO₄, with 3 further water molecules", "context": "The cluster is a free molecule that stands for one site of a silicate of Ge, with no lattice to hold it. The etchant is met in hot phosphoric acid. Clusters and etchants are crossed systematically, so this needn't be a workable etch, and one step's rate isn't a film's etch rate.", "cluster_smiles": "O[Si](O)(O)[O:2][Ge:1]([F])([F])[F]", "etchant_smiles": "[OH:3]P(O)(O)=O", "numbered_atoms": "1 is the centre, 2 leaves it, and 3 or an atom like it attacks. Protons on N, O, S and halogens are free to move, so the names are of the starting forms.", "total_charge": 0, "method": {"search": "A learned potential (OrbMol-v2), with a correction for the solvent that we fitted to DFT, searched at random for the complexes, intermediates and saddles, with protons passing directly or by way of the other molecules. It kept only paths on which the named etchant breaks the named bond, though a water may bind the centre too, and which leave the cluster's other bonds whole. So an attack by another of the molecules, on another bond or on a capping group may be faster. Most of that search ran on a quicker network that we taught to copy the potential, which then refined the lowest. All structures are closed shells, so no path by way of radicals, or of the solid's own electrons and holes, was searched.", "structures_and_vibrations": "B3LYP-D4 in PySCF, in a C-PCM continuum of water with SMD's radii (but at least 2 Å for metals), then converged the lowest candidates, followed each saddle downhill to both its ends by relaxations in short steps, and gave the vibrations, by differences of its forces. Its basis is def2-SVP on H to F, and def2-TZVP on heavier atoms without the main groups' f functions, with diffuse functions on N, chalcogens and halogens. Every structure, vibration and energy here is from DFT or beyond. ", "energies": "Final energies are single points by PySCF, in the def2-TZVPD basis with density fitting, in SMD's continuum of water at 25 °C, with SMD18's radii for Br and I and at least 2 Å for each metal. Elements past Kr have def2's scalar-relativistic core potentials, and there is no other relativity, no spin–orbit coupling and no counterpoise correction. The second continuum is C-PCM, with 1.2 times the van der Waals radii (1.32 Å for H, and at least 2.4 Å for metals) and no surface tensions. The values in a vacuum are on the same structures. There most ions with two or more negative charges don't bind their last electrons, which only the basis holds in. CCSD(T) is a composite estimate of its basis limit in a vacuum, with ωB97M-V's solvation energy added: Hartree–Fock in quadruple zeta, MP2's correlation extrapolated from triple and quadruple zeta (both by PySCF), and Psi4's DLPNO-CCSD(T) less its local MP2 in triple zeta, with its normal cut-offs, but for a tight one on pairs and looser ones on triples. The bases are jun-cc-pV(n+d)Z for H, B to F and Al to Cl, cc-pwCVnZ for the d block, and aug-cc-pwCVnZ less its highest diffuse shell for the heavier p block, with core potentials from Cu on. The d block's outer cores and the heavier p block's d shells are correlated, and other cores are frozen. On 14 small reactions of ours, the local approximation was 0.014 eV (0.6% of their mean size) from canonical CCSD(T) on average, and at most 0.04 eV (3%), and bound every complex a little too weakly.", "charges_and_bond_orders": "Charges, Wiberg's bond orders (both in intrinsic atomic orbitals) and frontier levels are ωB97M-V's in SMD. Atoms are numbered by their lines in that point's own structure, and angles are in degrees.", "free_energies": "A free energy adds to each method's energy the zero-point and thermal terms of a rigid rotor and harmonic oscillator, with Grimme's free-rotor entropy for soft modes, at 1 mol/L. Each state is the lowest arrangement that was found for it, with no symmetry number or entropy of conformers, so values are for one bond. Changes of conformer and of hydrogen bonds, the moves of protons away from an intermediate's centre or within the reactants' and products' complexes, and a metal's uptake of water are all taken to be fast.", "barriers_and_rates": "The barrier is the largest rise in free energy along the path, from the separate reactants, their complex, or any intermediate that is reached before that rise's top. B3LYP-D4, with estimated thermal terms, judges which minima off the path are so reached. But where such a minimum seemed deep enough to raise the barrier, and its way in lay within about 30 kJ/mol of that top, ωB97M-V at 25 °C settles it for all methods. Every method's barrier is along the path that is lowest by ωB97M-V, which needn't be its own lowest. Rates are Eyring's, with no tunnelling or recrossing. The continuum is that of pure water at 25 °C at every temperature, which is a rough stand-in for a hot or concentrated bath, and its own entropy is counted in the energy. Bringing molecules together costs a gas's entropy here, so a barrier from the separate reactants probably grows too fast with temperature, by roughly 15 kJ/mol in 100 K, and these rates give no reliable activation energy."}, "known_errors": "These calculations missed their check against measurements, in every method. On 31 measured rates of molecules in water, ωB97M-V's barriers are 13 kJ/mol (17%) off on average, which is over a hundredfold in rate. It orders 49 of 53 clearly different pairs of molecules' rates rightly, but its differences are about as far off as the measured ones are large. Against 19 etch rates of Si, Ge and their compounds, each taken as one site's barrier, it's 27 kJ/mol (30%) off, and orders only 16 of 21 clear pairs rightly, so it doesn't predict selectivities. Its 22 activation energies are 30 kJ/mol (51%) too low on average. No molecule tested an oxidation, fluoride's attack on Si, or any bond of Si or Ge but Si–O, and nothing tested HfO₂, ZrO₂, a low-k film or any III–V compound but AlN. In our own tests, three new searches in place of the one, with an earlier and less thorough way of following them up, moved 102 barriers by 4 kJ/mol (6%) on average, 13 of them by over 10, and by at most 26. Converging and vibrating the structures again in a triple-zeta basis on every atom moved 21 smaller cases' barriers by 1.2 kJ/mol (1.4%) on average, and by at most 4. The forces leave out the grid's response. Adding it, on a finer grid, moved 34 structures' free energies by 0.3 kJ/mol on average (0.4% of a typical barrier), and by at most 3.", "separate_reactants": {"about": "The zero of every level is the cluster alone at 1 mol/L, and the etchant together with its waters at 1 mol/L, each in the continuum.", "cluster": {"centre": "Ge6", "centre's_charge": 2.02, "centre's_neighbours": [{"atoms": "Ge6–O5", "group": "O(Si), which leaves", "length_ang": 1.718, "bond_order": 0.82, "charge": -0.96, "hydrogen_bonds_accepted": 0}, {"atoms": "Ge6–F7", "group": "F", "length_ang": 1.729, "bond_order": 0.68, "charge": -0.54, "hydrogen_bonds_accepted": 0, "angle_from_the_leaving_atom": 113}, {"atoms": "Ge6–F8", "group": "F", "length_ang": 1.729, "bond_order": 0.68, "charge": -0.54, "hydrogen_bonds_accepted": 0, "angle_from_the_leaving_atom": 113}, {"atoms": "Ge6–F9", "group": "F", "length_ang": 1.726, "bond_order": 0.69, "charge": -0.54, "hydrogen_bonds_accepted": 0, "angle_from_the_leaving_atom": 110}], "highest_filled_eV": -11.735, "lowest_empty_eV": 0.111}, "etchant_with_its_waters": {"molecules": "H₃PO₄ + 3 H₂O", "highest_filled_eV": -11.023, "imaginary_modes_counted_as_real_per_cm": ["14i"]}}, "mechanism": "associative: the centre takes a new group, and the bond breaks afterwards", "lowest_path_found": [{"point": "the reactants' complex", "molecules": "GeSiH₃O₄F₃ + H₃PO₄ + 3 H₂O", "free_energy_at_25_C_kJ_per_mol": {"ωB97M-V": 13.7, "PBE0-D3(BJ)": 11.1, "r²SCAN-D4": 3.4, "LC-ωPBE-D3(BJ)": 16.4, "ωB97M-V in C-PCM": 14.6}, "energy_without_thermal_terms_by_ωB97M-V_kJ_per_mol": -60.2, "centre": "Ge6", "centre's_charge": 1.98, "centre's_neighbours": [{"atoms": "Ge6–O5", "group": "O(Si), which leaves", "length_ang": 1.715, "bond_order": 0.82, "charge": -0.96, "hydrogen_bonds_accepted": 0}, {"atoms": "Ge6–F7", "group": "F", "length_ang": 1.743, "bond_order": 0.66, "charge": -0.56, "hydrogen_bonds_accepted": 0, "angle_from_the_leaving_atom": 107}, {"atoms": "Ge6–F8", "group": "F", "length_ang": 1.726, "bond_order": 0.68, "charge": -0.53, "hydrogen_bonds_accepted": 0, "angle_from_the_leaving_atom": 114}, {"atoms": "Ge6–F9", "group": "F", "length_ang": 1.729, "bond_order": 0.68, "charge": -0.54, "hydrogen_bonds_accepted": 0, "angle_from_the_leaving_atom": 119}]}, {"point": "held point 1", "what": "No lower saddle was found for this part, in which Ge6–O12 forms. In its place this is the structure relaxed with Ge6–O12 held apart, from which DFT falls to the bonded side when it's let go.", "force_left_on_that_bond_eV_per_ang": 0.06, "free_energy_at_25_C_kJ_per_mol": {"ωB97M-V": 13.9, "PBE0-D3(BJ)": 7.7, "r²SCAN-D4": 5.5, "LC-ωPBE-D3(BJ)": 11.7, "ωB97M-V in C-PCM": 14.3}, "energy_without_thermal_terms_by_ωB97M-V_kJ_per_mol": -51.3, "centre": "Ge6", "centre's_charge": 2.01, "centre's_neighbours": [{"atoms": "Ge6–O5", "group": "O(Si), which leaves", "length_ang": 1.71, "bond_order": 0.84, "charge": -0.96, "hydrogen_bonds_accepted": 0}, {"atoms": "Ge6–F7", "group": "F", "length_ang": 1.728, "bond_order": 0.68, "charge": -0.54, "hydrogen_bonds_accepted": 0, "angle_from_the_leaving_atom": 116}, {"atoms": "Ge6–F8", "group": "F", "length_ang": 1.73, "bond_order": 0.68, "charge": -0.54, "hydrogen_bonds_accepted": 0, "angle_from_the_leaving_atom": 111}, {"atoms": "Ge6–F9", "group": "F", "length_ang": 1.727, "bond_order": 0.68, "charge": -0.54, "hydrogen_bonds_accepted": 0, "angle_from_the_leaving_atom": 111}, {"atoms": "Ge6–O12", "group": "OH(P)", "length_ang": 3.458, "bond_order": 0, "charge": -0.87, "hydrogen_bonds_accepted": 0, "angle_from_the_leaving_atom": 81}]}, {"point": "intermediate 1", "what": "an adduct", "molecules": "GeSiH₆PO₈F₃ + 3 H₂O", "free_energy_at_25_C_kJ_per_mol": {"ωB97M-V": 8.6, "PBE0-D3(BJ)": 6.0, "r²SCAN-D4": -4.3, "LC-ωPBE-D3(BJ)": 9.9, "ωB97M-V in C-PCM": 14.1}, "energy_without_thermal_terms_by_ωB97M-V_kJ_per_mol": -66.1, "centre": "Ge6", "centre's_charge": 1.93, "centre's_neighbours": [{"atoms": "Ge6–O5", "group": "O(Si), which leaves", "length_ang": 1.742, "bond_order": 0.77, "charge": -0.97, "hydrogen_bonds_accepted": 0}, {"atoms": "Ge6–F7", "group": "F", "length_ang": 1.755, "bond_order": 0.62, "charge": -0.55, "hydrogen_bonds_accepted": 1, "angle_from_the_leaving_atom": 121}, {"atoms": "Ge6–F8", "group": "F", "length_ang": 1.776, "bond_order": 0.6, "charge": -0.59, "hydrogen_bonds_accepted": 0, "angle_from_the_leaving_atom": 97}, {"atoms": "Ge6–F9", "group": "F", "length_ang": 1.748, "bond_order": 0.64, "charge": -0.56, "hydrogen_bonds_accepted": 0, "angle_from_the_leaving_atom": 119}, {"atoms": "Ge6–O12", "group": "OH(P)", "length_ang": 2.096, "bond_order": 0.33, "charge": -0.81, "hydrogen_bonds_accepted": 0, "angle_from_the_leaving_atom": 90}]}, {"point": "saddle 1", "what": "Between the two ends of its descents, H22 moves from O12 to O16.", "unstable_mode_per_cm": "389i", "that_mode_mostly_changes": ["O16–H22", "O12–H22"], "free_energy_at_25_C_kJ_per_mol": {"ωB97M-V": 13.0, "PBE0-D3(BJ)": 10.0, "r²SCAN-D4": -2.0, "LC-ωPBE-D3(BJ)": 14.1, "ωB97M-V in C-PCM": 20.6}, "energy_without_thermal_terms_by_ωB97M-V_kJ_per_mol": -57.7, "centre": "Ge6", "centre's_charge": 1.92, "centre's_neighbours": [{"atoms": "Ge6–O5", "group": "O(Si), which leaves", "length_ang": 1.744, "bond_order": 0.75, "charge": -0.97, "hydrogen_bonds_accepted": 0}, {"atoms": "Ge6–F7", "group": "F", "length_ang": 1.753, "bond_order": 0.63, "charge": -0.56, "hydrogen_bonds_accepted": 0, "angle_from_the_leaving_atom": 119}, {"atoms": "Ge6–F8", "group": "F", "length_ang": 1.786, "bond_order": 0.59, "charge": -0.6, "hydrogen_bonds_accepted": 0, "angle_from_the_leaving_atom": 96}, {"atoms": "Ge6–F9", "group": "F", "length_ang": 1.758, "bond_order": 0.62, "charge": -0.57, "hydrogen_bonds_accepted": 0, "angle_from_the_leaving_atom": 120}, {"atoms": "Ge6–O12", "group": "OH(P)", "length_ang": 2.03, "bond_order": 0.38, "charge": -0.84, "hydrogen_bonds_accepted": 0, "angle_from_the_leaving_atom": 91}], "other_changing_bonds": [{"atoms": "O12–H22", "length_ang": 1.162, "bond_order": 0.45}, {"atoms": "O16–H22", "length_ang": 1.258, "bond_order": 0.36}]}, {"point": "intermediate 2", "what": "an adduct", "molecules": "GeSiH₆PO₈F₃ + 3 H₂O", "free_energy_at_25_C_kJ_per_mol": {"ωB97M-V": -35.5, "PBE0-D3(BJ)": -38.8, "r²SCAN-D4": -47.6, "LC-ωPBE-D3(BJ)": -35.4, "ωB97M-V in C-PCM": -40.9}, "energy_without_thermal_terms_by_ωB97M-V_kJ_per_mol": -105.8, "centre": "Ge6", "centre's_charge": 1.91, "centre's_neighbours": [{"atoms": "Ge6–O5", "group": "O(Si), which leaves", "length_ang": 1.756, "bond_order": 0.72, "charge": -0.98, "hydrogen_bonds_accepted": 0}, {"atoms": "Ge6–F7", "group": "F", "length_ang": 1.778, "bond_order": 0.59, "charge": -0.56, "hydrogen_bonds_accepted": 1, "angle_from_the_leaving_atom": 115}, {"atoms": "Ge6–F8", "group": "F", "length_ang": 1.797, "bond_order": 0.57, "charge": -0.6, "hydrogen_bonds_accepted": 0, "angle_from_the_leaving_atom": 95}, {"atoms": "Ge6–F9", "group": "F", "length_ang": 1.782, "bond_order": 0.58, "charge": -0.56, "hydrogen_bonds_accepted": 1, "angle_from_the_leaving_atom": 117}, {"atoms": "Ge6–O14", "group": "O(P)", "length_ang": 1.895, "bond_order": 0.51, "charge": -0.95, "hydrogen_bonds_accepted": 0, "angle_from_the_leaving_atom": 96}]}, {"point": "saddle 2", "what": "Between the two ends of its descents, Ge6–O17 forms.", "unstable_mode_per_cm": "70i", "that_mode_mostly_changes": ["Ge6–O17"], "free_energy_at_25_C_kJ_per_mol": {"ωB97M-V": -16.1, "PBE0-D3(BJ)": -13.9, "r²SCAN-D4": -26.8, "LC-ωPBE-D3(BJ)": -12.4, "ωB97M-V in C-PCM": -20.4}, "energy_without_thermal_terms_by_ωB97M-V_kJ_per_mol": -95.7, "centre": "Ge6", "centre's_charge": 1.88, "centre's_neighbours": [{"atoms": "Ge6–O5", "group": "O(Si), which leaves", "length_ang": 1.787, "bond_order": 0.68, "charge": -0.98, "hydrogen_bonds_accepted": 0}, {"atoms": "Ge6–F7", "group": "F", "length_ang": 1.795, "bond_order": 0.58, "charge": -0.58, "hydrogen_bonds_accepted": 0, "angle_from_the_leaving_atom": 148}, {"atoms": "Ge6–F8", "group": "F", "length_ang": 1.775, "bond_order": 0.58, "charge": -0.56, "hydrogen_bonds_accepted": 1, "angle_from_the_leaving_atom": 107}, {"atoms": "Ge6–F9", "group": "F", "length_ang": 1.794, "bond_order": 0.58, "charge": -0.6, "hydrogen_bonds_accepted": 0, "angle_from_the_leaving_atom": 90}, {"atoms": "Ge6–O14", "group": "O(P)", "length_ang": 1.861, "bond_order": 0.55, "charge": -0.95, "hydrogen_bonds_accepted": 0, "angle_from_the_leaving_atom": 89}, {"atoms": "Ge6–O17", "group": "OH₂", "length_ang": 3.076, "bond_order": 0.04, "charge": -0.72, "hydrogen_bonds_accepted": 1, "angle_from_the_leaving_atom": 77}]}, {"point": "intermediate 3", "what": "an adduct", "molecules": "GeSiH₈PO₉F₃ + 2 H₂O", "free_energy_at_25_C_kJ_per_mol": {"ωB97M-V": -55.9, "PBE0-D3(BJ)": -50.2, "r²SCAN-D4": -66.9, "LC-ωPBE-D3(BJ)": -51.7, "ωB97M-V in C-PCM": -60.2}, "energy_without_thermal_terms_by_ωB97M-V_kJ_per_mol": -135.5, "centre": "Ge6", "centre's_charge": 1.83, "centre's_neighbours": [{"atoms": "Ge6–O5", "group": "O(Si), which leaves", "length_ang": 1.821, "bond_order": 0.61, "charge": -1.0, "hydrogen_bonds_accepted": 0}, {"atoms": "Ge6–F7", "group": "F", "length_ang": 1.848, "bond_order": 0.49, "charge": -0.6, "hydrogen_bonds_accepted": 1, "angle_from_the_leaving_atom": 172}, {"atoms": "Ge6–F8", "group": "F", "length_ang": 1.801, "bond_order": 0.55, "charge": -0.61, "hydrogen_bonds_accepted": 0, "angle_from_the_leaving_atom": 96}, {"atoms": "Ge6–F9", "group": "F", "length_ang": 1.801, "bond_order": 0.55, "charge": -0.62, "hydrogen_bonds_accepted": 0, "angle_from_the_leaving_atom": 94}, {"atoms": "Ge6–O14", "group": "O(P)", "length_ang": 1.929, "bond_order": 0.46, "charge": -0.94, "hydrogen_bonds_accepted": 0, "angle_from_the_leaving_atom": 89}, {"atoms": "Ge6–O17", "group": "OH₂", "length_ang": 2.009, "bond_order": 0.4, "charge": -0.67, "hydrogen_bonds_accepted": 0, "angle_from_the_leaving_atom": 88}], "imaginary_modes_counted_as_real_per_cm": ["18i"]}, {"point": "saddle 3", "what": "Between the two ends of its descents, H22 moves from O12 to O5.", "unstable_mode_per_cm": "442i", "that_mode_mostly_changes": ["O12–H22", "O5–H22"], "free_energy_at_25_C_kJ_per_mol": {"ωB97M-V": -41.2, "PBE0-D3(BJ)": -37.9, "r²SCAN-D4": -55.5, "LC-ωPBE-D3(BJ)": -40.0, "ωB97M-V in C-PCM": -48.2}, "energy_without_thermal_terms_by_ωB97M-V_kJ_per_mol": -105.4, "note": "By ωB97M-V, with the thermal terms, it lies under a neighbouring minimum, and so is no barrier from that side.", "centre": "Ge6", "centre's_charge": 1.84, "centre's_neighbours": [{"atoms": "Ge6–O5", "group": "OH(Si), which leaves", "length_ang": 1.967, "bond_order": 0.43, "charge": -0.89, "hydrogen_bonds_accepted": 0}, {"atoms": "Ge6–F7", "group": "F", "length_ang": 1.791, "bond_order": 0.56, "charge": -0.61, "hydrogen_bonds_accepted": 0, "angle_from_the_leaving_atom": 177}, {"atoms": "Ge6–F8", "group": "F", "length_ang": 1.796, "bond_order": 0.56, "charge": -0.61, "hydrogen_bonds_accepted": 0, "angle_from_the_leaving_atom": 90}, {"atoms": "Ge6–F9", "group": "F", "length_ang": 1.813, "bond_order": 0.53, "charge": -0.6, "hydrogen_bonds_accepted": 0, "angle_from_the_leaving_atom": 87}, {"atoms": "Ge6–O14", "group": "O(P)", "length_ang": 1.895, "bond_order": 0.52, "charge": -0.95, "hydrogen_bonds_accepted": 0, "angle_from_the_leaving_atom": 90}, {"atoms": "Ge6–O17", "group": "OH₂", "length_ang": 1.96, "bond_order": 0.45, "charge": -0.69, "hydrogen_bonds_accepted": 0, "angle_from_the_leaving_atom": 88}], "other_changing_bonds": [{"atoms": "O5–H22", "length_ang": 1.152, "bond_order": 0.46}, {"atoms": "O12–H22", "length_ang": 1.265, "bond_order": 0.36}], "other_imaginary_modes_counted_as_real_per_cm": ["31i"]}, {"point": "intermediate 4", "what": "an adduct", "molecules": "GeSiH₈PO₉F₃ + 2 H₂O", "free_energy_at_25_C_kJ_per_mol": {"ωB97M-V": -33.6, "PBE0-D3(BJ)": -27.3, "r²SCAN-D4": -45.8, "LC-ωPBE-D3(BJ)": -29.7, "ωB97M-V in C-PCM": -36.2}, "energy_without_thermal_terms_by_ωB97M-V_kJ_per_mol": -112.6, "centre": "Ge6", "centre's_charge": 1.84, "centre's_neighbours": [{"atoms": "Ge6–O5", "group": "OH(Si), which leaves", "length_ang": 1.974, "bond_order": 0.42, "charge": -0.84, "hydrogen_bonds_accepted": 0}, {"atoms": "Ge6–F7", "group": "F", "length_ang": 1.807, "bond_order": 0.54, "charge": -0.58, "hydrogen_bonds_accepted": 1, "angle_from_the_leaving_atom": 177}, {"atoms": "Ge6–F8", "group": "F", "length_ang": 1.812, "bond_order": 0.53, "charge": -0.58, "hydrogen_bonds_accepted": 1, "angle_from_the_leaving_atom": 90}, {"atoms": "Ge6–F9", "group": "F", "length_ang": 1.788, "bond_order": 0.57, "charge": -0.59, "hydrogen_bonds_accepted": 0, "angle_from_the_leaving_atom": 88}, {"atoms": "Ge6–O14", "group": "O(P)", "length_ang": 1.85, "bond_order": 0.55, "charge": -0.95, "hydrogen_bonds_accepted": 0, "angle_from_the_leaving_atom": 86}, {"atoms": "Ge6–O16", "group": "OH₂", "length_ang": 1.981, "bond_order": 0.42, "charge": -0.66, "hydrogen_bonds_accepted": 0, "angle_from_the_leaving_atom": 88}]}, {"point": "saddle 4", "what": "Between the two ends of its descents, H24 moves from O15 to O14.", "unstable_mode_per_cm": "616i", "that_mode_mostly_changes": ["O15–H24", "O14–H24"], "free_energy_at_25_C_kJ_per_mol": {"ωB97M-V": -34.7, "PBE0-D3(BJ)": -32.3, "r²SCAN-D4": -52.8, "LC-ωPBE-D3(BJ)": -34.4, "ωB97M-V in C-PCM": -40.3}, "energy_without_thermal_terms_by_ωB97M-V_kJ_per_mol": -100.3, "note": "By ωB97M-V, with the thermal terms, it lies under a neighbouring minimum, and so is no barrier from that side.", "centre": "Ge6", "centre's_charge": 1.83, "centre's_neighbours": [{"atoms": "Ge6–O5", "group": "OH(Si), which leaves", "length_ang": 1.976, "bond_order": 0.42, "charge": -0.83, "hydrogen_bonds_accepted": 0}, {"atoms": "Ge6–F7", "group": "F", "length_ang": 1.803, "bond_order": 0.55, "charge": -0.61, "hydrogen_bonds_accepted": 0, "angle_from_the_leaving_atom": 88}, {"atoms": "Ge6–F8", "group": "F", "length_ang": 1.829, "bond_order": 0.51, "charge": -0.6, "hydrogen_bonds_accepted": 1, "angle_from_the_leaving_atom": 88}, {"atoms": "Ge6–F9", "group": "F", "length_ang": 1.797, "bond_order": 0.56, "charge": -0.61, "hydrogen_bonds_accepted": 0, "angle_from_the_leaving_atom": 89}, {"atoms": "Ge6–O10", "group": "O(P)", "length_ang": 1.93, "bond_order": 0.47, "charge": -0.95, "hydrogen_bonds_accepted": 0, "angle_from_the_leaving_atom": 84}, {"atoms": "Ge6–O15", "group": "OH", "length_ang": 1.887, "bond_order": 0.56, "charge": -0.76, "hydrogen_bonds_accepted": 1, "angle_from_the_leaving_atom": 176}], "other_changing_bonds": [{"atoms": "O14–H24", "length_ang": 1.162, "bond_order": 0.46}, {"atoms": "O15–H24", "length_ang": 1.263, "bond_order": 0.36}], "other_imaginary_modes_counted_as_real_per_cm": ["42i"]}, {"point": "intermediate 5", "what": "an adduct", "molecules": "GeSiH₈PO₉F₃ + 2 H₂O", "free_energy_at_25_C_kJ_per_mol": {"ωB97M-V": -31.2, "PBE0-D3(BJ)": -26.6, "r²SCAN-D4": -45.9, "LC-ωPBE-D3(BJ)": -29.0, "ωB97M-V in C-PCM": -37.6}, "energy_without_thermal_terms_by_ωB97M-V_kJ_per_mol": -102.4, "centre": "Ge6", "centre's_charge": 1.82, "centre's_neighbours": [{"atoms": "Ge6–O5", "group": "OH(Si), which leaves", "length_ang": 1.993, "bond_order": 0.41, "charge": -0.83, "hydrogen_bonds_accepted": 0}, {"atoms": "Ge6–F7", "group": "F", "length_ang": 1.806, "bond_order": 0.54, "charge": -0.62, "hydrogen_bonds_accepted": 0, "angle_from_the_leaving_atom": 87}, {"atoms": "Ge6–F8", "group": "F", "length_ang": 1.833, "bond_order": 0.5, "charge": -0.6, "hydrogen_bonds_accepted": 1, "angle_from_the_leaving_atom": 87}, {"atoms": "Ge6–F9", "group": "F", "length_ang": 1.801, "bond_order": 0.56, "charge": -0.61, "hydrogen_bonds_accepted": 0, "angle_from_the_leaving_atom": 88}, {"atoms": "Ge6–O10", "group": "O(P)", "length_ang": 1.949, "bond_order": 0.45, "charge": -0.95, "hydrogen_bonds_accepted": 0, "angle_from_the_leaving_atom": 83}, {"atoms": "Ge6–O15", "group": "OH", "length_ang": 1.853, "bond_order": 0.61, "charge": -0.82, "hydrogen_bonds_accepted": 1, "angle_from_the_leaving_atom": 175}]}, {"point": "saddle 5", "what": "Between the two ends of its descents, Ge6–O5 breaks.", "unstable_mode_per_cm": "45i", "that_mode_mostly_changes": ["O5–Ge6"], "free_energy_at_25_C_kJ_per_mol": {"ωB97M-V": -1.4, "PBE0-D3(BJ)": -0.4, "r²SCAN-D4": -12.4, "LC-ωPBE-D3(BJ)": 3.3, "ωB97M-V in C-PCM": 5.5}, "energy_without_thermal_terms_by_ωB97M-V_kJ_per_mol": -90.0, "centre": "Ge6", "centre's_charge": 1.88, "centre's_neighbours": [{"atoms": "Ge6–O5", "group": "OH(Si), which leaves", "length_ang": 3.305, "bond_order": 0, "charge": -0.92, "hydrogen_bonds_accepted": 0}, {"atoms": "Ge6–F7", "group": "F", "length_ang": 1.84, "bond_order": 0.51, "charge": -0.59, "hydrogen_bonds_accepted": 1, "angle_from_the_leaving_atom": 84}, {"atoms": "Ge6–F8", "group": "F", "length_ang": 1.772, "bond_order": 0.61, "charge": -0.58, "hydrogen_bonds_accepted": 0, "angle_from_the_leaving_atom": 66}, {"atoms": "Ge6–F9", "group": "F", "length_ang": 1.757, "bond_order": 0.62, "charge": -0.58, "hydrogen_bonds_accepted": 0, "angle_from_the_leaving_atom": 172}, {"atoms": "Ge6–O14", "group": "O(P)", "length_ang": 1.878, "bond_order": 0.53, "charge": -0.95, "hydrogen_bonds_accepted": 0, "angle_from_the_leaving_atom": 88}, {"atoms": "Ge6–O17", "group": "OH", "length_ang": 1.793, "bond_order": 0.73, "charge": -0.82, "hydrogen_bonds_accepted": 1, "angle_from_the_leaving_atom": 75}]}, {"point": "the products' complex", "molecules": "GeH₃PO₅F₃⁻ + SiH₄O₄ + H₃O⁺ + H₂O", "free_energy_at_25_C_kJ_per_mol": {"ωB97M-V": -17.8, "PBE0-D3(BJ)": -18.2, "r²SCAN-D4": -29.0, "LC-ωPBE-D3(BJ)": -14.2, "ωB97M-V in C-PCM": -9.9}, "energy_without_thermal_terms_by_ωB97M-V_kJ_per_mol": -100.2, "centre": "Ge6", "centre's_charge": 1.89, "centre's_neighbours": [{"atoms": "Ge6–O5", "group": "OH(Si), which leaves", "length_ang": 4.128, "bond_order": 0, "charge": -0.93, "hydrogen_bonds_accepted": 0}, {"atoms": "Ge6–F7", "group": "F", "length_ang": 1.827, "bond_order": 0.51, "charge": -0.59, "hydrogen_bonds_accepted": 1}, {"atoms": "Ge6–F8", "group": "F", "length_ang": 1.81, "bond_order": 0.55, "charge": -0.62, "hydrogen_bonds_accepted": 0}, {"atoms": "Ge6–F9", "group": "F", "length_ang": 1.77, "bond_order": 0.61, "charge": -0.58, "hydrogen_bonds_accepted": 0}, {"atoms": "Ge6–O14", "group": "O(P)", "length_ang": 1.821, "bond_order": 0.61, "charge": -0.93, "hydrogen_bonds_accepted": 0}, {"atoms": "Ge6–O17", "group": "OH", "length_ang": 1.785, "bond_order": 0.74, "charge": -0.82, "hydrogen_bonds_accepted": 1}]}], "barrier": {"at_25_C_kJ_per_mol": {"ωB97M-V": 54.5, "PBE0-D3(BJ)": 49.8, "r²SCAN-D4": 54.5, "LC-ωPBE-D3(BJ)": 55.0, "ωB97M-V in C-PCM": 65.7}, "range_over_the_methods_kJ_per_mol": 15.9, "that_range_as_percent_of_ωB97M-V's_barrier": 29, "by_ωB97M-V_it_runs": "from intermediate 3 to saddle 5", "its_parts_by_ωB97M-V_kJ_per_mol": {"energy_in_a_vacuum": 33.9, "the_continuum": 11.6, "zero_point_energy": 7.4, "thermal_enthalpy": -2.5, "minus_T_times_entropy": 4.1}, "the_same_rise_by_the_structures'_B3LYP-D4_kJ_per_mol": 51.5}, "rates": [{"celsius": 25, "barrier_by_ωB97M-V_kJ_per_mol": 54.5, "log10_of_the_rate_per_second_with_1_mol_per_L_of_etchant": {"ωB97M-V": 3.3, "PBE0-D3(BJ)": 4.1, "r²SCAN-D4": 3.2, "LC-ωPBE-D3(BJ)": 3.2, "ωB97M-V in C-PCM": 1.3}}, {"celsius": 80, "barrier_by_ωB97M-V_kJ_per_mol": 55.3, "log10_of_the_rate_per_second_with_1_mol_per_L_of_etchant": {"ωB97M-V": 4.7, "PBE0-D3(BJ)": 5.4, "r²SCAN-D4": 4.7, "LC-ωPBE-D3(BJ)": 4.6, "ωB97M-V in C-PCM": 3.0}}, {"celsius": 160, "barrier_by_ωB97M-V_kJ_per_mol": 56.8, "log10_of_the_rate_per_second_with_1_mol_per_L_of_etchant": {"ωB97M-V": 6.1, "PBE0-D3(BJ)": 6.7, "r²SCAN-D4": 6.1, "LC-ωPBE-D3(BJ)": 6.0, "ωB97M-V in C-PCM": 4.7}}], "another_path": {"mechanism": "associative: the centre takes a new group, and the bond breaks afterwards", "points": ["the reactants' complex", {"point": "held point 2", "what": "No lower saddle was found for this part, in which Ge6–O12 forms and H22 moves from O12 to O16. In its place this is the structure relaxed with Ge6–O12 held apart, from which DFT falls to the bonded side when it's let go.", "force_left_on_that_bond_eV_per_ang": 0.04, "free_energy_at_25_C_kJ_per_mol": {"ωB97M-V": 16.6, "PBE0-D3(BJ)": 11.4, "r²SCAN-D4": 7.5, "LC-ωPBE-D3(BJ)": 18.7, "ωB97M-V in C-PCM": 19.0}, "energy_without_thermal_terms_by_ωB97M-V_kJ_per_mol": -56.3, "centre": "Ge6", "centre's_charge": 2.01, "centre's_neighbours": [{"atoms": "Ge6–O5", "group": "O(Si), which leaves", "length_ang": 1.709, "bond_order": 0.84, "charge": -0.96, "hydrogen_bonds_accepted": 0}, {"atoms": "Ge6–F7", "group": "F", "length_ang": 1.731, "bond_order": 0.66, "charge": -0.53, "hydrogen_bonds_accepted": 1, "angle_from_the_leaving_atom": 112}, {"atoms": "Ge6–F8", "group": "F", "length_ang": 1.729, "bond_order": 0.68, "charge": -0.54, "hydrogen_bonds_accepted": 0, "angle_from_the_leaving_atom": 111}, {"atoms": "Ge6–F9", "group": "F", "length_ang": 1.727, "bond_order": 0.68, "charge": -0.53, "hydrogen_bonds_accepted": 0, "angle_from_the_leaving_atom": 115}, {"atoms": "Ge6–O12", "group": "OH(P)", "length_ang": 3.459, "bond_order": 0, "charge": -0.87, "hydrogen_bonds_accepted": 0, "angle_from_the_leaving_atom": 85}]}, "intermediate 2", "saddle 2", "intermediate 3", "saddle 3", "intermediate 4", "saddle 4", "intermediate 5", "saddle 5", "the products' complex"], "barrier_at_25_C_kJ_per_mol": {"ωB97M-V": 54.5, "PBE0-D3(BJ)": 49.8, "r²SCAN-D4": 54.5, "LC-ωPBE-D3(BJ)": 55.0, "ωB97M-V in C-PCM": 65.7}}, "net_reaction": {"about": "That bond's reaction with the neutral reagent, between separate molecules in the continuum with no explicit water, each at 1 mol/L but for water, which is pure. Against eight measured equilibria, ωB97M-V's net reactions are 28 kJ/mol (109%) too favourable for the four in which HF replaces a borate's OH, and 6 (47%) off on average for the rest.", "smiles": "O=P(O)(O)O + O[Si](O)(O)[O][Ge]([F])([F])[F] >> O=P(O)(O)[O][Ge]([F])([F])[F] + O[Si](O)(O)O", "free_energy_at_25_C_kJ_per_mol": {"ωB97M-V": 16.5, "PBE0-D3(BJ)": 16.4, "r²SCAN-D4": 16.6, "LC-ωPBE-D3(BJ)": 17.0, "CCSD(T)": 17.2, "ωB97M-V in C-PCM": 21.7}, "energy_without_thermal_terms_by_ωB97M-V_kJ_per_mol": 17.9}, "other_saddles_or_held_points": {"about": "These are the structures' own B3LYP-D4 energies, with no thermal terms, above the reactants' complex. None is on the paths above.", "list": [{"between": ["an adduct", "an adduct"], "is_a_saddle": true, "energy_kJ_per_mol": -27.7, "changing_bonds_ang": ["O–H 1.24", "O–H 1.17"]}, {"between": ["intermediate 3", "an adduct"], "is_a_saddle": true, "energy_kJ_per_mol": -19.9, "changing_bonds_ang": ["Ge–O 2.93", "O–H 1.02", "O–H 1.55"]}, {"between": ["the products' complex", "intermediate 3"], "is_a_saddle": true, "energy_kJ_per_mol": 1.9, "changing_bonds_ang": ["O–Ge 3.16", "O–H 1.06", "O–H 1.44"]}, {"between": ["the products' complex", "intermediate 4"], "is_a_saddle": true, "energy_kJ_per_mol": 3.2, "changing_bonds_ang": ["O–Ge 3.28"]}, {"between": ["the reactants' complex", "an adduct"], "is_a_saddle": false, "energy_kJ_per_mol": 9.5, "changing_bonds_ang": ["Ge–O 3.46"]}]}, "starts_in_the_search": 9080, "series": ["MF₃–OSi(OH)₃, in which what changes is the element M", "GeF₃–OSi(OH)₃ with each etchant"], "structures_ang": {"the separate cluster": ["O -0.431 0.231 -1.640", "Si -0.932 0.560 -0.124", "O -2.371 -0.083 0.269", "O -1.135 2.136 0.207", "O 0.266 -0.069 0.822", "Ge 1.712 -0.985 0.685", "F 2.953 -0.177 -0.208", "F 1.483 -2.523 -0.072", "F 2.355 -1.295 2.256", "H -0.976 0.481 -2.401", "H -2.523 -1.032 0.142", "H -0.402 2.755 0.065"], "the reactants' complex": ["O -2.695 -1.033 0.854", "Si -2.118 0.382 0.312", "O -1.189 1.173 1.394", "O -3.324 1.412 -0.038", "O -1.213 0.027 -1.030", "Ge -0.444 0.687 -2.413", "F -1.561 0.556 -3.744", "F 0.899 -0.232 -2.987", "F -0.071 2.376 -2.423", "O 1.074 -0.257 1.612", "P 2.023 -0.032 0.483", "O 1.535 1.075 -0.525", "O 2.346 -1.271 -0.388", "O 3.404 0.446 1.088", "O 0.461 -2.864 -0.933", "O 0.574 3.186 0.558", "O -0.534 -2.497 1.571", "H -2.014 -1.685 1.165", "H -0.346 0.699 1.623", "H -4.042 1.137 -0.628", "H -0.177 -2.460 -1.543", "H 1.228 1.956 -0.089", "H 1.559 -1.902 -0.654", "H 0.123 -1.787 1.765", "H 0.003 -2.884 -0.056", "H 1.092 3.525 1.306", "H -0.196 2.729 0.960", "H 4.104 0.656 0.443", "H -0.500 -3.121 2.313"], "held point 1": ["O -2.396 -0.717 1.351", "Si -2.557 0.673 0.546", "O -1.432 1.792 0.936", "O -4.056 1.192 0.903", "O -2.406 0.450 -1.088", "Ge -2.046 -0.659 -2.339", "F -1.594 -2.244 -1.821", "F -3.414 -0.872 -3.376", "F -0.779 -0.074 -3.356", "O -0.041 -1.855 1.159", "P 1.221 -1.298 0.600", "O 1.050 -0.596 -0.800", "O 2.246 -2.447 0.341", "O 1.927 -0.267 1.548", "O 4.416 -1.904 -0.970", "O 0.545 1.999 -0.875", "O 0.390 1.242 2.945", "H -1.505 -1.170 1.309", "H -0.719 1.969 0.268", "H -4.351 2.057 0.581", "H 4.237 -1.797 -1.918", "H 0.878 0.393 -0.807", "H 3.089 -2.208 -0.173", "H -0.029 0.757 3.674", "H 4.799 -1.056 -0.693", "H 0.268 2.282 -1.762", "H 1.295 2.569 -0.638", "H 1.309 0.316 2.124", "H -0.344 1.473 2.329"], "intermediate 1": ["O -2.020 -0.692 1.580", "Si -2.305 0.645 0.702", "O -1.377 1.904 1.189", "O -3.848 1.108 0.935", "O -2.043 0.370 -0.896", "Ge -0.909 -0.334 -2.015", "F -0.404 -2.008 -1.869", "F -2.083 -0.703 -3.295", "F 0.041 0.718 -3.039", "O 0.404 -1.784 1.066", "P 1.406 -0.874 0.462", "O 0.644 0.042 -0.658", "O 2.610 -1.536 -0.251", "O 2.080 0.154 1.402", "O 2.165 -3.171 -2.151", "O 0.812 2.541 -0.440", "O 0.604 1.379 3.043", "H -1.152 -1.154 1.454", "H -0.715 2.283 0.570", "H -4.552 0.445 0.883", "H 1.218 -3.032 -2.331", "H 0.842 1.066 -0.608", "H 2.428 -2.226 -0.996", "H 0.304 0.807 3.766", "H 2.242 -4.103 -1.889", "H 0.766 3.034 -1.276", "H 1.575 2.900 0.044", "H 1.471 0.635 2.099", "H -0.203 1.588 2.516"], "saddle 1": ["O -2.466 0.252 1.707", "Si -2.072 0.906 0.279", "O -0.721 1.816 0.506", "O -3.327 1.798 -0.268", "O -1.837 -0.243 -0.850", "Ge -0.971 -0.761 -2.272", "F -0.471 -2.437 -2.392", "F -2.411 -1.053 -3.287", "F -0.336 0.426 -3.402", "O 0.591 -2.211 0.507", "P 1.542 -1.373 -0.255", "O 0.809 -0.461 -1.344", "O 2.549 -2.182 -1.164", "O 2.415 -0.397 0.574", "O -0.509 -1.239 2.796", "O 1.424 1.873 -1.456", "O 1.165 0.892 2.324", "H -1.796 -0.318 2.171", "H -0.159 2.071 -0.248", "H -3.632 2.550 0.263", "H -0.124 -1.723 2.024", "H 1.165 0.642 -1.427", "H 3.023 -2.905 -0.714", "H 0.631 0.178 2.743", "H -0.659 -1.894 3.494", "H 1.473 2.216 -2.366", "H 2.284 2.058 -1.037", "H 1.916 0.154 1.326", "H 0.507 1.366 1.765"], "intermediate 2": ["O -2.812 -0.780 -0.892", "Si -2.009 -1.397 0.373", "O -1.787 -0.310 1.597", "O -2.885 -2.614 1.011", "O -0.514 -1.895 -0.010", "Ge 0.996 -1.479 -0.804", "F 2.449 -1.709 0.194", "F 1.269 -3.120 -1.482", "F 0.897 -0.860 -2.471", "O 0.597 0.565 2.177", "P 1.187 1.256 0.906", "O 0.522 2.613 0.623", "O 2.656 1.586 1.227", "O 0.995 0.352 -0.316", "O 4.182 -0.321 1.870", "O -1.558 2.676 -0.733", "O -1.414 0.742 -2.637", "H -2.335 -0.223 -1.560", "H -2.541 0.180 1.961", "H -3.242 -3.299 0.426", "H -0.343 0.218 2.055", "H -0.554 0.296 -2.763", "H 3.301 0.818 1.505", "H 3.812 -1.029 1.308", "H 5.092 -0.191 1.557", "H -0.374 2.623 0.049", "H -2.315 2.403 -0.190", "H -1.773 0.896 -3.524", "H -1.497 2.003 -1.457"], "saddle 2": ["O -2.119 1.105 0.047", "Si -1.381 1.032 1.525", "O -0.182 2.137 1.663", "O -2.480 1.371 2.683", "O -0.720 -0.420 1.762", "Ge 0.479 -1.522 1.026", "F 2.204 -1.955 0.786", "F -0.419 -2.752 0.115", "F 0.549 -2.454 2.558", "O 2.527 -1.120 -1.952", "P 1.727 0.132 -1.391", "O 2.742 1.004 -0.583", "O 1.128 0.853 -2.551", "O 0.631 -0.357 -0.417", "O -1.430 0.501 -2.427", "O -1.523 -2.042 -2.384", "O 2.204 0.863 1.920", "H -2.934 1.630 -0.021", "H -0.349 3.081 1.518", "H -3.280 0.829 2.756", "H 2.893 -1.690 -1.249", "H 2.618 0.980 0.434", "H -0.436 0.704 -2.545", "H -1.664 0.771 -1.485", "H -1.508 -0.532 -2.439", "H -1.167 -2.330 -1.519", "H -2.419 -2.412 -2.433", "H 2.859 1.105 2.592", "H 1.451 1.489 2.013"], "intermediate 3": ["O -2.006 1.015 -0.212", "Si -1.498 1.026 1.356", "O -0.379 2.230 1.453", "O -2.700 1.467 2.377", "O -0.965 -0.442 1.728", "Ge 0.538 -1.416 1.396", "F 1.955 -2.459 0.829", "F 1.622 -0.455 2.466", "F 0.175 -2.623 2.682", "O 3.070 -1.094 -1.168", "P 1.752 -0.260 -1.347", "O 2.185 1.146 -1.768", "O 0.953 -0.942 -2.499", "O 0.929 -0.228 -0.072", "O -1.536 -1.108 -1.793", "O 1.315 3.065 -0.505", "O -0.562 -2.560 0.163", "H -2.477 1.786 -0.563", "H -0.027 2.475 2.323", "H -3.377 0.814 2.610", "H 2.939 -1.820 -0.511", "H 1.790 1.995 -1.212", "H -1.815 -0.286 -1.311", "H -2.270 -1.384 -2.363", "H -0.050 -0.984 -2.346", "H 0.803 3.651 -1.085", "H 0.685 2.760 0.198", "H -0.995 -2.072 -0.605", "H -0.053 -3.296 -0.220"], "saddle 3": ["O 1.812 0.310 -3.746", "Si 0.583 -0.123 -2.774", "O -0.709 0.880 -2.842", "O 0.104 -1.624 -3.159", "O 1.009 -0.054 -1.177", "Ge 1.422 1.552 -0.119", "F 1.698 3.035 0.846", "F 3.093 0.942 0.130", "F 1.863 2.348 -1.688", "O -1.049 -0.690 2.329", "P 0.390 -0.777 1.755", "O 0.530 -1.666 0.536", "O 1.236 -1.334 2.965", "O 0.807 0.665 1.438", "O -2.214 1.672 1.294", "O -2.336 -2.778 2.940", "O -0.407 2.168 -0.464", "H 2.267 1.138 -3.515", "H -1.050 1.210 -3.688", "H 0.756 -2.319 -3.336", "H -1.549 -1.567 2.575", "H 0.778 -0.923 -0.458", "H 2.165 -1.548 2.762", "H -1.987 0.815 1.711", "H -3.084 1.541 0.886", "H -1.933 -3.247 3.690", "H -2.336 -3.422 2.212", "H -0.737 1.849 -1.340", "H -1.122 1.948 0.238"], "intermediate 4": ["O 0.116 2.881 0.011", "Si 1.298 1.869 0.396", "O 1.219 1.248 1.915", "O 2.667 2.685 0.092", "O 1.333 0.453 -0.510", "Ge 0.229 -1.175 -0.348", "F -0.758 -2.671 -0.115", "F -0.319 -0.968 -2.062", "F 1.668 -2.121 -0.831", "O -3.574 -0.028 0.778", "P -2.432 0.566 -0.107", "O -2.403 2.049 0.003", "O -2.734 0.051 -1.577", "O -1.087 -0.071 0.339", "O -3.345 -2.609 0.878", "O 0.823 -1.318 1.537", "O 3.068 0.283 -2.298", "H -0.846 2.608 0.027", "H 0.909 1.780 2.664", "H 3.525 2.308 0.338", "H -3.551 -1.047 0.851", "H 2.073 0.383 -1.264", "H -1.938 -0.281 -2.052", "H -2.421 -2.725 0.570", "H -3.359 -2.963 1.781", "H 3.896 -0.085 -1.946", "H 1.632 -1.850 1.651", "H 3.306 1.159 -2.644", "H 1.004 -0.411 1.923"], "saddle 4": ["O -0.002 -0.320 -2.484", "Si -0.222 1.078 -1.691", "O 0.016 2.199 -2.836", "O -1.690 1.188 -0.982", "O 0.897 1.294 -0.464", "Ge 0.881 0.488 1.340", "F 2.484 -0.250 0.973", "F -0.784 1.211 1.569", "F 1.651 1.976 1.990", "O 0.007 -0.986 0.453", "P -0.724 -2.218 1.004", "O -0.282 -3.479 0.167", "O -2.247 -2.150 0.807", "O -0.402 -2.400 2.488", "O 0.754 -0.356 3.023", "O 3.005 2.510 -1.052", "O -3.229 -1.081 -1.229", "H 0.012 -1.130 -1.949", "H -0.186 3.129 -2.654", "H -1.674 1.287 -0.006", "H 1.796 1.792 -0.698", "H 0.675 -3.666 0.163", "H -2.658 -1.722 -0.065", "H 0.170 -1.466 2.874", "H 1.628 -0.507 3.421", "H 3.500 2.755 -0.253", "H 3.608 1.942 -1.561", "H -4.180 -0.925 -1.115", "H -2.806 -0.191 -1.231"], "intermediate 5": ["O 0.003 -0.327 -2.490", "Si -0.217 1.067 -1.689", "O 0.011 2.192 -2.834", "O -1.684 1.170 -0.976", "O 0.902 1.283 -0.465", "Ge 0.895 0.502 1.369", "F 2.501 -0.224 0.977", "F -0.782 1.217 1.557", "F 1.655 2.025 1.956", "O 0.027 -0.993 0.467", "P -0.725 -2.218 0.977", "O -0.275 -3.487 0.165", "O -2.242 -2.148 0.782", "O -0.427 -2.439 2.481", "O 0.767 -0.308 3.031", "O 3.012 2.511 -1.068", "O -3.243 -1.066 -1.206", "H 0.027 -1.141 -1.965", "H -0.195 3.120 -2.648", "H -1.658 1.272 0.001", "H 1.794 1.779 -0.701", "H 0.681 -3.676 0.171", "H -2.674 -1.700 -0.088", "H 0.079 -1.611 2.874", "H 1.646 -0.459 3.414", "H 3.482 2.805 -0.271", "H 3.640 1.934 -1.534", "H -4.190 -0.899 -1.071", "H -2.806 -0.181 -1.218"], "saddle 5": ["O 2.470 -2.291 -0.214", "Si 0.869 -2.604 -0.185", "O 0.085 -2.140 -1.567", "O 0.699 -4.228 -0.116", "O 0.168 -1.819 1.041", "Ge 1.627 1.143 1.199", "F 3.163 0.177 0.897", "F 1.510 0.304 2.756", "F 2.464 2.654 1.517", "O -1.769 0.063 0.949", "P -1.538 1.496 1.322", "O -2.152 2.500 0.277", "O -2.324 1.793 2.654", "O -0.064 1.888 1.536", "O -1.907 -0.470 -1.574", "O -0.881 1.870 -1.982", "O 1.181 0.930 -0.524", "H 2.798 -1.444 0.149", "H 0.281 -2.592 -2.402", "H 1.303 -4.741 0.441", "H -0.575 -1.171 0.972", "H -1.738 2.424 -0.632", "H -1.982 -0.299 -0.571", "H -1.553 0.413 -1.931", "H -1.152 -1.143 -1.659", "H 0.001 1.669 -1.577", "H -0.730 2.381 -2.793", "H 1.922 0.567 -1.037", "H -2.177 2.669 3.054"], "the products' complex": ["O 1.963 -2.500 -0.081", "Si 0.394 -2.756 -0.414", "O -0.089 -2.041 -1.831", "O 0.199 -4.364 -0.641", "O -0.605 -2.211 0.740", "Ge 1.676 1.182 1.316", "F 1.147 0.711 -0.369", "F 2.208 1.685 2.971", "F 2.340 2.678 0.644", "O -1.953 0.142 0.614", "P -1.469 1.396 1.266", "O -1.526 2.651 0.333", "O -2.423 1.737 2.468", "O -0.049 1.283 1.886", "O -1.802 -0.099 -1.938", "O -0.422 2.106 -2.009", "O 2.601 -0.343 1.387", "H 2.213 -1.701 0.449", "H 0.429 -2.192 -2.637", "H 0.691 -4.979 -0.078", "H -1.046 -1.328 0.704", "H -1.133 2.549 -0.588", "H -1.987 -0.001 -0.938", "H -1.300 0.747 -2.169", "H -1.133 -0.864 -1.989", "H 0.427 1.763 -1.658", "H -0.218 2.736 -2.719", "H 3.025 -0.474 2.251", "H -2.158 2.488 3.030"], "held point 2": ["O -4.033 0.139 0.805", "Si -2.461 0.340 0.438", "O -1.480 -0.124 1.651", "O -2.330 1.908 0.052", "O -2.076 -0.620 -0.861", "Ge -1.341 -0.639 -2.404", "F -0.123 -1.863 -2.518", "F -2.491 -1.052 -3.629", "F -0.631 0.853 -2.907", "O 0.630 -1.455 0.857", "P 1.815 -0.637 0.467", "O 1.503 0.363 -0.710", "O 3.041 -1.469 -0.016", "O 2.420 0.194 1.659", "O 2.499 -3.080 -1.958", "O 0.288 2.562 0.073", "O 0.450 1.654 2.646", "H -4.346 -0.728 1.105", "H -0.693 -0.692 1.389", "H -1.411 2.275 -0.007", "H 2.380 -4.000 -1.671", "H 1.022 1.214 -0.459", "H 2.847 -2.138 -0.763", "H 0.415 2.014 3.545", "H 1.619 -2.794 -2.260", "H 0.657 3.404 -0.235", "H 0.444 2.519 1.046", "H 1.735 0.755 2.139", "H -0.351 1.096 2.527"]}, "run_times": ["search by a learned potential (OrbMol-v2) plus a model of solvation (29 atoms): 995 s on 32 vCPUs (AMD EPYC).", "convergence of saddles, with the descents to their ends, by B3LYP-D4 in C-PCM water, in PySCF, 11 runs (29 atoms): 483 to 1,750 s each on 16 vCPUs (AMD EPYC).", "relaxation of the lowest candidates by B3LYP-D4 in C-PCM water, in PySCF, 10 runs (29 atoms): 131 to 1,484 s each on 16 vCPUs (AMD EPYC, Intel Xeon).", "vibrations by B3LYP-D4 in C-PCM water, in PySCF, 16 runs (29 atoms): 939 to 2,061 s each on 32 vCPUs (AMD EPYC, Intel Xeon).", "def2-TZVPD single points in PySCF, in four functionals in SMD water, and in ωB97M-V also in C-PCM and a vacuum, 23 runs (29 atoms): 868 to 1,759 s each on 8 vCPUs (AMD EPYC, Intel Xeon).", "search by a learned potential (OrbMol-v2) plus a model of solvation, 3 runs (11 to 17 atoms): 84 to 428 s each on 16 vCPUs (AMD EPYC, Intel Xeon).", "relaxation of the lowest candidates by B3LYP-D4 in C-PCM water, in PySCF (12 atoms): 266 s on 8 vCPUs (AMD EPYC).", "vibrations by B3LYP-D4 in C-PCM water, in PySCF, 3 runs (11 to 17 atoms): 109 to 212 s each on 16 vCPUs (AMD EPYC, Intel Xeon).", "relaxation of the lowest candidates by B3LYP-D4 in C-PCM water, in PySCF, 4 runs (8 to 17 atoms): 57 to 596 s each on 4 vCPUs (AMD EPYC, Intel Xeon).", "search by a learned potential (OrbMol-v2) plus a model of solvation, 2 runs (8 to 9 atoms): 161 to 208 s each on 4 vCPUs (AMD EPYC).", "vibrations by B3LYP-D4 in C-PCM water, in PySCF, 2 runs (8 to 9 atoms): 62 to 79 s each on 4 vCPUs (AMD EPYC).", "def2-TZVPD single points in PySCF, in four functionals in SMD water, and in ωB97M-V also in C-PCM and a vacuum, 5 runs (8 to 17 atoms): 118 to 450 s each on 4 vCPUs (AMD EPYC, Intel Xeon)."]}